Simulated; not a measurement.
{"formula": "Ca3Cu3Zn", "space_group": "C2/m", "property": "orbital make-up of the electronic states", "method": {"name": "r²SCAN, with Löwdin's projections of the states", "program": "our DFT code", "known_error": "In our tests on 61 crystals, our DFT code and VASP agreed within 0.05 eV on a centre and 1 point on a share nine times in ten, but another choice of orbitals often changes a share by 10 to 60% of itself, and typically moves a centre by 0.1 eV, or by 0.3 for an early metal's d and 0.7 for a metal's p."}, "notes": ["Our DFT code projects the states on free atoms' orbitals, made orthogonal by Löwdin's method, and our own script averages over energy, so counts and shares are approximate.", "A shell's centre is the mean energy of the middle 80% of its filled states, over all its element's atoms, and its marks are the means around their 10% and 90% points. Its count includes its share of the bonds, so a formally empty shell has one too.", "In our tests against measurement (in arXiv:1505.05245 and arXiv:2007.11150), r²SCAN put the d states of Zn and Cd 1.6 to 3.2 eV too high.", "Energies are from the Fermi level, and states are counted down to −12 eV, or −17 for Zn 3d. A shell may have gaps between its marks, so its centre is a mean and needn't be a level. Weight in a distant band can pull a mark far out, and the centre too.", "Densities of states are of both spins, and are converged to about 5%, except beside narrow peaks and in dips. Those at the Fermi level are averaged over about 0.1 eV, so beside a steep edge they take in its tail.", "The empty d shell of Ca is projected on for the shares, and not for the counts.", "The d shell of Ca is wide enough to take in part of the neighbours' states, so its weight at the Fermi level can be too high."], "caution": "Some of these results are doubtful; see the notes after them.", "structure": {"cell": {"a": 10.67, "b": 4.251, "c": 14.428, "beta": 110.69}, "sites": [["Ca", "4i", 0.0347, 0, 0.385], ["Ca", "4i", 0.1048, 0, 0.9225], ["Ca", "4i", 0.2529, 0, 0.2331], ["Cu", "4i", 0.3723, 0, 0.4616], ["Cu", "4i", 0.4054, 0, 0.9218], ["Cu", "4i", 0.4436, 0, 0.7653], ["Zn", "4i", 0.2537, 0, 0.5972]], "relaxed_in": "r²SCAN", "starting_structure": "a calculated one from the Alexandria database"}, "values": {"filled_shells": {"Cu 3d": {"electrons_per_atom": 9.9, "centre_eV": -3.06, "lower_mark_eV": -3.6, "upper_mark_eV": -2.5}, "Zn 3d": {"electrons_per_atom": 10.0, "centre_eV": -7.44, "lower_mark_eV": -7.5, "upper_mark_eV": -7.3}}, "states_at_the_fermi_level_per_eV_per_atom": 0.5, "mean_states_per_eV_per_atom_in_ranges_from_the_fermi_level": {"−1.5 to 0 eV": 0.38, "−0.3 to 0 eV": 0.46, "0 to 0.3 eV": 0.58, "0 to 1.5 eV": 0.69}, "shares_at_the_fermi_level_percent": {"Ca 3d": 41, "Cu 3d": 5, "the rest": 54}, "states_at_the_fermi_level_per_eV_per_atom_of_its_element": {"Ca 3d": 0.48, "Cu 3d": 0.058, "Zn 3d": 0.006}}, "ground_state": {"method": "r²SCAN", "program": "our DFT code", "energy_above_hull_meV_per_atom": 13, "magnetic_order": "none"}, "notes_on_the_results": {"notes": ["Within 1.5 eV of the Fermi level the density of states, per eV and atom and averaged over about 0.1 eV, is highest (0.87) at the upper end of that range. Within 1.5 eV of the Fermi level it is lowest (0.32) at −0.60 eV.", "The rest of the states lies in shells that aren't named, such as most elements' outer s, or in no orbital, as between the atoms. At the Fermi level it is so large that the named shells are a poor description. Most metals' empty p shells aren't projected on, so their neighbours' counts and shares take in part of that weight.", "The remaining notes are on the crystal's structure and ground state.", "The crystal lies 13 meV per atom above another structure of this formula, one built by analogy with a form of La₃Cu₃Zn, in space group Cmcm."]}, "run_times": {"this_property": ["Our DFT code, r²SCAN single point with density of states, 2 runs (14 atoms, 9×9×9 k-mesh, 17×17×17 k-mesh for the density of states): 4.0 to 4.8 min each on 16 vCPUs (AMD EPYC).", "Of these, the runs added for the analysis of the shells (methods run: r²SCAN) used 64 vCPU-minutes.", "Of these, the runs added for the analysis of the Fermi level (methods run: r²SCAN) used 78 vCPU-minutes.", "A calculation may also rest on runs that weren't added for it."]}}